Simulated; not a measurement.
{"formula": "Cs3Ag(SeO4)2", "space_group": "P-3m1", "property": "band gap", "method": {"name": "HSE06, without phonons or spin–orbit coupling, but for the values that name the coupling", "program": "dft", "known_error": "In our tests on crystals other than halides to which it gave 4 to 6 eV, HSE06 missed 14 measured band gaps by 0.4 eV on average, nearly always too narrow, and 28 edges of absorption by as much, either way."}, "values": {"band_gap_eV": 4.43, "gap_type": "indirect", "valence_top_at": "A", "conduction_bottom_at": "Γ", "least_direct_gap_eV": 4.51, "least_direct_gap_at": "Γ", "band_gap_with_spin_orbit_eV": 4.37}, "structure": {"cell": {"a": 6.238, "c": 8.164}, "sites": [["Cs", "1a", 0, 0, 0], ["Cs", "2d", "1/3", "2/3", 0.3155], ["Ag", "1b", 0, 0, 0.5], ["Se", "2d", "1/3", "2/3", 0.7538], ["O", "2d", "1/3", "2/3", 0.9541], ["O", "6i", 0.1889, 0.8111, 0.6838]], "relaxed_in": "r²SCAN", "starting_structure": "a calculated one from the Alexandria database"}, "ground_state": {"method": "r²SCAN", "program": "dft", "energy_above_hull_meV_per_atom": 29, "band_gap_eV": 3.11, "magnetic_order": "none"}, "notes_on_the_results": {"notes": ["The gap with spin–orbit coupling is HSE06's, less the 0.06 eV that the coupling takes from the gap in r²SCAN on this structure."]}, "run_times": {"this_property": ["HSE06 single point with band energies (14 atoms, 18 k-points, bands at 3 k-points): 22 s on 16 vCPUs (Intel Xeon).", "r²SCAN+SOC single point with band energies (14 atoms, 36 k-points, with a search for the band edges over many further k-points): 11 s on 16 vCPUs (Intel Xeon).", "Together these used 8.8 vCPU-minutes.", "Of these, the runs added for a study of the band edges with spin–orbit coupling (methods run: r²SCAN+SOC) used 2.9 vCPU-minutes.", "A calculation may also rest on runs that weren't added for it."]}}